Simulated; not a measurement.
{"formula": "TiTaRhAu", "space_group": "P4mm", "property": "plasma frequency and Fermi velocity", "method": {"name": "r²SCAN", "program": "The DFT code and BoltzTraP2 26.3.1", "known_error": "In our tests on 28 metals, its plasma frequencies missed the measured ones by 13% in the median and were mostly too high, most of all in the magnets Fe and FeSn, at 1.7 and 2.6 times the measured."}, "notes": ["BoltzTraP2 interpolated the bands from 288 irreducible k-points. The sums over the Fermi surface are at 300 K, without spin–orbit coupling. The plasma frequency is Drude's, unscreened. All electrons are taken to have one mean free path λ, which isn't calculated. Correlations that make electrons heavier are left out."], "values": {"plasma_frequency_eV": 3.49, "rms_fermi_velocity_1e5_m_per_s": 3.96, "resistivity_times_mean_free_path_1e-16_ohm_m2": 16.8, "lowest_plasma_frequency_eV": 2.21, "highest_plasma_frequency_eV": 3.98, "resistivity_times_mean_free_path_along_best_axis_1e-16_ohm_m2": 12.9, "resistivity_times_mean_free_path_along_worst_axis_1e-16_ohm_m2": 42.6}, "structure": {"cell": {"a": 3.242, "c": 6.207}, "sites": [["Ti", "1a", 0, 0, 0], ["Ta", "1b", 0.5, 0.5, 0.2804], ["Rh", "1a", 0, 0, 0.4894], ["Au", "1b", 0.5, 0.5, 0.7695]], "relaxed_in": "r²SCAN", "starting_structure": "a calculated one from the Alexandria database"}, "ground_state": {"method": "r²SCAN", "program": "dft", "energy_above_hull_meV_per_atom": 73, "magnetic_order": "none"}, "notes_on_the_results": {"notes": ["The plasma frequency is 3.98 eV in the ab plane and 2.21 along c, with a root mean square of 3.49. On their own k-mesh, these sums have 0.49 states per eV and atom at the Fermi level.", "The resistivity times λ is 12.9 × 10⁻¹⁶ Ω m² in the ab plane and 42.6 along c, with a harmonic mean of 16.8."]}, "run_times": {"this_property": ["r²SCAN single point with band energies, 3 runs (4 atoms, 648 k-points): from 11 s (bands at 126 k-points) to 22 s (bands at 320 k-points) on 4 vCPUs (AMD EPYC), summing to 45 s.", "BoltzTraP2, band interpolation and Boltzmann transport, 2 runs (4 atoms, 4 bands): 4 s (126 irreducible k-points) and 4 s (288 irreducible k-points) on 4 vCPUs (AMD EPYC).", "Together these used 3.5 vCPU-minutes."]}}